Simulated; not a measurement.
{"fragment": "CH2C(O)CHC(CH2)O", "formula": "C5H5O2", "face": "Ru(10-15)", "about": "Part of a network of reactions for the thermal atomic layer deposition of Ru on itself. The slab was cut from the crystal at rev-vdW-DF2's lattice (a = 2.711, c = 4.276 Å), and is 7.2 Å thick, with its lowest 50% of atoms held. It has narrow (0001) terraces, between steps of both close-packed sorts. In rev-vdW-DF2's tests of this slab with Cl, CO and an adatom, a finer k-mesh than the energies' moved an energy of adsorption by up to 0.01 eV (0.6%), a wider cell (where the site was the same) by 0.01 eV (0.6%), and more held layers by 0.13 eV (7.0%), where the percentages are of those energies' mean size.", "method": "Plane-wave PAW DFT. rev-vdW-DF2 made the structures and vibrations, from starts that learned potentials proposed, and r²SCAN+rVV10, optB88-vdW and RPBE are single points on those structures. optB88-vdW is close kin to rev-vdW-DF2, so their agreement shows little, and RPBE has no dispersion, so it binds large fragments too weakly. A star marks what is adsorbed. Each fragment is alone in its cell on a clean face, where a film that grows is crowded and rough. Energies are electronic, with no zero-point energy unless they say so. The slab is Ru80, with its lowest 40 atoms held, in a cell of 1.35 nm² by 22.5 Å, with a dipole correction. Its k-mesh is 2×2 shifted for structures and 3×3 for energies, which are extrapolated from a Gaussian smearing of 0.2 eV. Each energy had a search for lower electronic states. rev-vdW-DF2's also tested for a magnet, and the other methods have spin only where it found one. Free molecules and solids were relaxed in rev-vdW-DF2 too, in cells and meshes of their own, and each method has one cutoff for them and the slab. Atoms count as bonded within 1.22 times the sum of their covalent radii plus 0.1 Å, and hollows of different stacking aren't told apart. Wavenumbers are with the slab held still, so by the reduced mass the stretch of a bond to one of its atoms is too low, by up to about half where that atom is much the lighter.", "search": "The learned potential PET-MAD relaxed 112 starts, which were made by docking it at random sites. It then tried 96 changes to the lowest. Another learned potential relaxed 144 more starts. DFT relaxed 5 of the proposed structures.", "known_errors": ["Against 9 binding energies of H, O and small molecules on Ru, Rh and Ir, derived from measurements, the mean absolute error was 0.33 eV (29% of the mean size) in rev-vdW-DF2, 0.49 (43%) in r²SCAN+rVV10, 0.33 (29%) in optB88-vdW and 0.29 (25%) in RPBE. In rev-vdW-DF2, all of them were too strong. RPBE's error is mostly that of NH₃ and two alkanes, which it binds too weakly or not at all. In rev-vdW-DF2, 7 differences between them of over 0.2 eV (0.61 on average) were 25% off, and 100% had the right sign. So rev-vdW-DF2 missed our pass mark (0.2 eV and 25%, with differences under 50% off and 85% right in sign). Trends between faces are barely tested. No measured case had a halogen, a precursor or a large ligand, or was on Mo or a compound.", "A random 75 early fragments were searched again, about three times as hard and from another seed. In rev-vdW-DF2 that found a state over 0.1 eV lower (3% of a mean formation energy) in 6 of them, by at most 0.8 eV. The larger ones among them had had about 50 to 65 starts on PET-MAD, where later ones have 112."], "first_starts_that_became_something_else_on_PET-MAD": {"cyclo[C(O)CH(C(CH2)(O))CH2]*": 2, "cyclo[C(O)CH2CH2C(O)CH]*": 2, "cyclo[C(CH2)CHC(O)CH2O]*": 1, "CH2C(O)CHCH2CO*": 1}, "formation_energy_eV": {"reaction": "5 CH4(g) + 2 H2O(g) → CH2C(O)CHC(CH2)O* + 9.5 H2(g)", "rev-vdW-DF2": 3.2, "r²SCAN+rVV10": 3.55, "optB88-vdW": 3.12, "RPBE": 5.92, "range": "2.80 eV, 71% of their mean size (0.43 eV without RPBE)", "signs": "agree"}, "in_rev-vdW-DF2": {"bonded": "C to 1 Ru (×3); O to 2 Ru; O to 1 Ru", "bonds_to_the_slab_Å": {"C1–Ru(s)": [2.22], "O5–Ru(s)": [2.19, 2.22], "C6–Ru(s)": [2.23], "C9–Ru(s)": [2.16], "O12–Ru(s)": [2.01]}, "own_bonds_Å": {"C1–C4": 1.44, "C4–O5": 1.34, "C4–C6": 1.45, "C6–C8": 1.47, "C8–C9": 1.45, "C8–O12": 1.33}, "bader_charge_e": -1.17, "bader_charges_e": {"C1": -0.16, "C4": 0.59, "O5": -1.09, "C6": -0.14, "C8": 0.6, "C9": -0.18, "O12": -1.05}, "work_function_eV": {"clean": 4.87, "with_it": 4.75}, "d_band_centre_of_the_bonded_atoms_when_clean_eV": -1.41, "largest_move_of_a_slab_atom_Å": 0.15, "wavenumbers_cm-1": "126 129 158 237 276 324 349 360 392 402 427 533 586 613 631 675 712 799 856 885 910 923 983 1003 1139 1228 1268 1296 1372 1396 1402 2994 2996 3041 3077 3084", "poses_and_their_eV_above_it_on_the_structures_mesh": [["C to 1 Ru (×3); O to 2 Ru; O to 1 Ru", 0.0], ["C to 1 Ru (×3); O to 1 Ru (×2)", 0.15], ["C to 1 Ru (×3); O to 1 Ru (×2)", 0.21], ["C to 1 Ru (×3); O to 1 Ru (×2)", 0.28], ["C to 2 Ru; H to 1 Ru; O to 2 Ru; C to 1 Ru (×2); O to 1 Ru", 0.38]], "structure_Å": "C1 0.00 0.00 1.28; H2 -0.92 -0.18 1.85; H3 0.80 -0.72 1.48; C4 0.45 1.37 1.27; O5 1.77 1.59 1.27; C6 -0.41 2.54 1.31; H7 0.11 3.46 1.57; C8 -1.84 2.50 1.66; C9 -2.56 3.72 1.94; H10 -3.48 3.57 2.52; H11 -1.95 4.58 2.25; O12 -2.48 1.34 1.77; Ru(s) -0.58 -0.07 -0.86; Ru(s) 2.86 3.04 0.04; Ru(s) 3.16 0.37 0.04; Ru(s) -0.88 2.65 -0.86; Ru(s) -3.19 3.80 -0.12; Ru(s) -2.99 1.05 -0.15"}, "run_times": ["a search for a fragment's poses with the learned potential PET-MAD (92 atoms): 516 s on 16 vCPUs (Intel Xeon).", "relaxations with a learned potential, and not DFT (92 atoms): 20 s on one shared H100.", "rev-vdW-DF2 relaxation of a slab, 6 runs (80 to 92 atoms): 45 to 367 s each on 16 vCPUs (AMD EPYC, Intel Xeon).", "rev-vdW-DF2 single point on a slab, with a search for lower electronic states, 3 runs (80 to 92 atoms): 29 to 539 s each on 16 vCPUs (AMD EPYC, Intel Xeon).", "r²SCAN+rVV10 single point on a slab, with a search for lower electronic states, 2 runs (80 to 92 atoms): 156 to 254 s each on 16 vCPUs (AMD EPYC, Intel Xeon).", "optB88-vdW single point on a slab, with a search for lower electronic states, 2 runs (80 to 92 atoms): 54 to 63 s each on 16 vCPUs (AMD EPYC).", "RPBE single point on a slab, with a search for lower electronic states, 2 runs (80 to 92 atoms): 37 to 61 s each on 16 vCPUs (AMD EPYC).", "rev-vdW-DF2 force constants of an adsorbate by finite differences in the DFT code, 2 runs (92 atoms): 1,404 to 2,660 s each on 16 vCPUs (Intel Xeon)."]}